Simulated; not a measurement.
{"formula": "InCrVCl6", "space_group": "P312", "property": "refractive index and optical absorption", "method": {"name": "r²SCAN+U+rVV10 by independent particles, moved to HSE06's gap, without excitons, local fields, phonons or spin–orbit coupling", "program": "dft", "known_error": "We have no test on magnets, and in our tests on 54 other crystals with direct gaps over 1.2 eV, it missed the refractive index measured below the gap by 3% on average."}, "notes": ["In a magnet one shift for all transitions is crude, and those within an ion's own shell, which colour many such crystals, are missing.", "Spin–orbit coupling, which is left out, may change the gap and this spectrum.", "HSE06 can hold up moments and open a false gap in a compound that is really a metal, as many with one d electron or a mixed valence are.", "The onsets share the error of HSE06's gap. In our tests on 44 magnetic insulators of 3d metals, HSE06 missed the measured gap, mostly an edge of absorption, by 0.7 eV on average, and was usually too wide.", "Coordinates of k are in the reciprocal axes of the conventional cell.", "The remaining notes are on the crystal's structure and ground state.", "In our tests on five chlorides and bromides, the gap in r²SCAN with a U was up to 1.5 eV too narrow.", "r²SCAN+U+rVV10 can choose the wrong magnetic order, or give one to a crystal that really has none."], "caution": "The crystal's structure or ground state is in some doubt; see the notes after the results.", "values": {"refractive_index_at_long_wavelengths": 2.06, "electronic_permittivity": 4.23, "refractive_index_at_589_nm": 1.75, "refractive_index_at_589_nm_by_polarisation": {"across c": 1.78, "along c": 1.77}, "birefringence_at_long_wavelengths": 0.013, "birefringence_at_589_nm": 0.01, "abbe_number": null, "onset_of_direct_absorption_at_1_per_μm_eV": 1.75, "onset_above_band_gap_eV": 0.23, "onset_of_direct_absorption_at_10_per_μm_eV": 1.79, "direct_absorption_at_589_nm_per_μm": 11, "efficiency_of_an_ideal_solar_cell_0.5_μm_thick_by_direct_absorption_percent": 20.4}, "structure": {"cell": {"a": 6.261, "c": 6.93}, "sites": [["In", "1a", 0, 0, 0], ["Cr", "1d", "1/3", "2/3", 0.5], ["V", "1f", "2/3", "1/3", 0.5], ["Cl", "6l", 0.0132, 0.3692, 0.6968]], "relaxed_in": "r²SCAN+U+rVV10 (U = 1 eV on Cr and 1 eV on V)", "starting_structure": "a calculated one from the Alexandria database"}, "ground_state": {"method": "r²SCAN+U+rVV10", "program": "dft", "energy_above_hull_meV_per_atom": 43, "magnetic_order": "ferromagnetic", "kind_of_order_is_decided_in_this_method": false}, "notes_on_the_results": {"notes": ["Every transition is moved up by 0.86 eV, which makes the least direct gap 1.75 eV, as in HSE06. The band gap in HSE06 is 1.51 eV, and without phonons nothing is absorbed between the two.", "The transition across r²SCAN+U+rVV10's least direct gap, at a point near k = (0.24, 0.24, 0.09), is weak: its Kane energy 2|p|²/m is 0.14 eV, as a mean over polarisations (0.04 across c and 0.35 along c). No transition at that point up to 3.0 eV higher has a mean Kane energy of 1 eV. But absorption is strong just above that gap, so the transition across the least direct gap doesn't describe the edge.", "Up to 9 eV, the mean ε₂, smoothed by 0.1 eV, has 6 peaks, of which the lowest in energy and the most prominent are 2.6 at 1.9 eV, 1.9 at 3.1 eV, 4.7 at 6.2 eV and 3.7 at 8.2 eV.", "Light of 589 nm lies above the direct gap, so the index there is the real part of a complex one, which we haven't tested and which can change fast with the wavelength. The mean index doesn't rise from 656 nm to 486, where it is 2.39 and 2.01, so it has no Abbe number.", "Sunlight (AM1.5G) offers 28.5 mA/cm² above the band gap of 1.51 eV, of which a film 500 nm thick on a mirror, with no reflection at its front, absorbs 18.4 by direct transitions. With only the radiative loss of a perfect absorber with that gap, a film's efficiency would be 20.4%.", "The remaining notes are on the crystal's structure and ground state.", "The magnetic order is undecided, since the lowest states are too close to rank with confidence.", "The gap depends on the order: in r²SCAN+U+rVV10 and on the same k-points, another state, with opposed spins and no net moment, has a gap that is 0.28 eV wider."]}, "run_times": {"this_property": ["HSE06 single point with band energies (9 atoms, 48 k-points, bands at 6 k-points, spin-polarised): 2.1 min on 16 vCPUs (AMD EPYC).", "r²SCAN+U+rVV10 single point with independent-particle optics (9 atoms, 192 k-points, 97 bands, k·p interpolation between the k-points, spin-polarised): 91 s on 4 vCPUs (Intel Xeon).", "r²SCAN+U+rVV10 single point with independent-particle optics (9 atoms, 192 k-points, 1 k-point for the optics, 25 empty bands, spin-polarised): 1.8 min on 4 vCPUs (Intel Xeon).", "Together these used 47 vCPU-minutes."]}}